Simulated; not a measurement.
{"formula": "Yb2Si2O7", "space_group": "C2/m", "property": "Bader charges", "method": {"name": "r²SCAN, with Bader's analysis of the density", "program": "our DFT code", "known_error": "In our tests on over 100 crystals, our DFT code's and VASP's mean charges of an element differed by 0.01 e in the median, and by about 0.3 e at most, in perchlorates, where our DFT code's match a calculation with all the electrons."}, "notes": ["Sites are numbered by element in the order of the structure's list, and are given only where an element's atoms differ by 0.05 e or more.", "A Bader charge is not an oxidation state: in a salt it's usually smaller, and in an alloy it also counts how the atoms share the space.", "Our own script averages the atoms' charges, and gives any maximum of the density on a bond between two like atoms of a non-metal or metalloid to those atoms.", "The values leave out spin–orbit coupling.", "The remaining notes are on the crystal's structure and ground state.", "r²SCAN binds trivalent Yb too weakly, by about 0.6 eV for each Yb atom beyond its usual error, and divalent YbCl₂ by 0.4, in our tests against measurement. It also puts Yb's filled 4f levels too high, which narrows the gap of a compound of divalent Yb or closes it.", "Beside the open 4f shell of trivalent Ce, Eu or Yb, the gap in r²SCAN usually opens at the 4f levels, and was 4 to 8 times too narrow in our tests on five oxides.", "With spin–orbit coupling a gap in r²SCAN is usually too narrow, so it needn't be nearer the real one than the gap without.", "r²SCAN can choose the wrong magnetic order, or give one to a crystal that really has none."], "caution": "The crystal's structure or ground state is in some doubt; see the notes after the results.", "values": {"mean_charges_e": {"Yb": 2.24, "Si": 3.33, "O": -1.59}, "charges_of_unlike_sites_e": {"O1": -1.71, "O2": -1.56, "O3": -1.57}, "mean_basin_volumes_Å3": {"Yb": 12.8, "Si": 2.7, "O": 15.4}}, "structure": {"cell": {"a": 6.79, "b": 8.922, "c": 4.702, "beta": 102.25}, "sites": [["Yb", "4g", 0, 0.3084, 0], ["Si", "4i", 0.2182, 0, 0.4094], ["O", "2c", 0, 0, 0.5], ["O", "4i", 0.3836, 0, 0.7147], ["O", "8j", 0.2347, 0.1504, 0.2183]], "relaxed_in": "r²SCAN", "starting_structure": "a measured one from the Crystallography Open Database"}, "ground_state": {"method": "r²SCAN", "program": "our DFT code", "energy_above_hull_meV_per_atom": 0, "magnetic_order": "antiferromagnetic", "kind_of_order_is_decided_in_this_method": false}, "notes_on_the_results": {"notes": ["The remaining notes are on the crystal's structure and ground state.", "The magnetic order is undecided, since the states that were compared may fill their orbitals differently."]}, "run_times": {"this_property": ["Our DFT code, r²SCAN single point with Bader charges (22 atoms, 144 k-points, spin-polarised): 70 s on 16 vCPUs (AMD EPYC)."]}}